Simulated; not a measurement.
{"formula": "ScSbO4", "space_group": "Cmmm", "property": "Bader charges", "method": {"name": "r²SCAN, with Bader's analysis of the density", "program": "our DFT code", "known_error": "In our tests on over 100 crystals, our DFT code's and VASP's mean charges of an element differed by 0.01 e in the median, and by about 0.3 e at most, in perchlorates, where our DFT code's match a calculation with all the electrons."}, "notes": ["A Bader charge is not an oxidation state: in a salt it's usually smaller, and in an alloy it also counts how the atoms share the space.", "Our own script averages the atoms' charges, and gives any maximum of the density on a bond between two like atoms of a non-metal or metalloid to those atoms.", "The values leave out spin–orbit coupling.", "The remaining notes are on the crystal's structure and ground state.", "The gap in r²SCAN is typically 20 to 30% too narrow, by our tests."], "structure": {"cell": {"a": 6.598, "b": 6.88, "c": 3.136}, "sites": [["Sc", "2a", 0, 0, 0], ["Sb", "2c", 0.5, 0, 0.5], ["O", "4h", 0.205, 0, 0.5], ["O", "4i", 0, 0.3129, 0]], "relaxed_in": "r²SCAN", "starting_structure": "a calculated one, made by putting other elements into a structure from the Materials Project or the Crystallography Open Database and relaxing it with the learned potential PET-OMat"}, "values": {"mean_charges_e": {"Sc": 2.15, "Sb": 3.08, "O": -1.31}, "mean_basin_volumes_Å3": {"Sc": 8.3, "Sb": 9.2, "O": 13.4}}, "ground_state": {"method": "r²SCAN", "program": "our DFT code", "energy_above_hull_meV_per_atom": 0, "magnetic_order": "none"}, "run_times": {"this_property": ["Our DFT code, r²SCAN single point with Bader charges (6 atoms, 512 k-points): 8 s on 4 vCPUs (AMD EPYC)."]}}